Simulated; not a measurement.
{"formula": "Ti2Pd8Au", "space_group": "C2/m", "property": "Bader charges", "method": {"name": "r²SCAN, with Bader's analysis of the density", "program": "our DFT code", "known_error": "In our tests on over 100 crystals, our DFT code's and VASP's mean charges of an element differed by 0.01 e in the median, and by about 0.3 e at most, in perchlorates, where our DFT code's match a calculation with all the electrons."}, "notes": ["Sites are numbered by element in the order of the structure's list, and are given only where an element's atoms differ by 0.05 e or more.", "A Bader charge is not an oxidation state: in a salt it's usually smaller, and in an alloy it also counts how the atoms share the space.", "Our own script averages the atoms' charges, and gives any maximum of the density on a bond between two like atoms of a non-metal or metalloid to those atoms.", "Electrons between the atoms, as in an electride, count as an atom's unless the density has a maximum there.", "The values leave out spin–orbit coupling."], "values": {"mean_charges_e": {"Ti": 1.57, "Pd": -0.36, "Au": -0.24}, "charges_of_unlike_sites_e": {"Pd1": -0.42, "Pd2": -0.39, "Pd3": -0.47, "Pd4": -0.18}, "mean_basin_volumes_Å3": {"Ti": 9.4, "Pd": 16.4, "Au": 18.1}}, "structure": {"cell": {"a": 14.043, "b": 3.938, "c": 6.353, "beta": 107.27}, "sites": [["Ti", "4i", 0.2811, 0, 0.3359], ["Pd", "4i", 0.1004, 0, 0.4602], ["Pd", "4i", 0.1804, 0, 0.9121], ["Pd", "4i", 0.3501, 0, 0.7879], ["Pd", "4i", 0.4544, 0, 0.2755], ["Au", "2a", 0, 0, 0]], "relaxed_in": "r²SCAN", "starting_structure": "a calculated one from the Alexandria database"}, "ground_state": {"method": "r²SCAN", "program": "our DFT code", "energy_above_hull_meV_per_atom": 64, "magnetic_order": "none"}, "run_times": {"this_property": ["Our DFT code, r²SCAN single point with Bader charges (11 atoms, 600 k-points): 21 s on 16 vCPUs (AMD EPYC)."]}}